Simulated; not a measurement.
{"formula": "Ti2MoCo", "space_group": "P4/mmm", "property": "orbital make-up of the electronic states", "method": {"name": "r²SCAN, with Löwdin's projections of the states", "program": "our DFT code", "known_error": "In our tests on 61 crystals, our DFT code and VASP agreed within 0.05 eV on a centre and 1 point on a share nine times in ten, but another choice of orbitals often changes a share by 10 to 60% of itself, and typically moves a centre by 0.1 eV, or by 0.3 for an early metal's d and 0.7 for a metal's p."}, "notes": ["Our DFT code projects the states on free atoms' orbitals, made orthogonal by Löwdin's method, and our own script averages over energy, so counts and shares are approximate.", "A shell's centre is the mean energy of the middle 80% of its filled states, over all its element's atoms, and its marks are the means around their 10% and 90% points. Its count includes its share of the bonds, so a formally empty shell has one too.", "Energies are from the Fermi level, and states are counted down to −12 eV, or −17 for Ti 3d and Mo 4d. A shell may have gaps between its marks, so its centre is a mean and needn't be a level. Weight in a distant band can pull a mark far out, and the centre too.", "Densities of states are of both spins, and are converged to about 5%, except beside narrow peaks and in dips. Those at the Fermi level are averaged over about 0.1 eV, so beside a steep edge they take in its tail.", "The rest of the states lies in shells that aren't named, such as most elements' outer s, or in no orbital, as between the atoms. Most metals' empty p shells aren't projected on, so their neighbours' counts and shares take in part of that weight.", "The remaining notes are on the crystal's structure and ground state.", "r²SCAN puts the magnetic metals Cr, Fe and Co too low in energy beside many of their compounds, so one that has been made can seem unstable, most of all where that element is among its competing phases.", "r²SCAN can give a metal moments that are too large, or that the real one lacks, and can choose the wrong order."], "structure": {"cell": {"a": 4.328, "c": 3.077}, "sites": [["Ti", "2e", 0, 0.5, 0.5], ["Mo", "1a", 0, 0, 0], ["Co", "1c", 0.5, 0.5, 0]], "relaxed_in": "r²SCAN", "starting_structure": "a calculated one from the Open Quantum Materials Database"}, "values": {"filled_shells": {"Ti 3d": {"electrons_per_atom": 2.9, "centre_eV": -1.7, "lower_mark_eV": -3.4, "upper_mark_eV": -0.4}, "Mo 4d": {"electrons_per_atom": 5.6, "centre_eV": -1.77, "lower_mark_eV": -3.5, "upper_mark_eV": -0.4}, "Co 3d": {"electrons_per_atom": 7.8, "centre_eV": -1.98, "lower_mark_eV": -3.2, "upper_mark_eV": -0.8}}, "states_at_the_fermi_level_per_eV_per_atom": 0.68, "mean_states_per_eV_per_atom_in_ranges_from_the_fermi_level": {"−1.5 to 0 eV": 1.41, "−0.3 to 0 eV": 0.87, "0 to 0.3 eV": 0.66, "0 to 1.5 eV": 0.72}, "shares_at_the_fermi_level_percent": {"Ti 3d": 37, "Mo 4d": 29, "Co 3d": 15, "the rest": 19}, "states_at_the_fermi_level_per_eV_per_atom_of_its_element": {"Ti 3d": 0.5, "Mo 4d": 0.79, "Co 3d": 0.4}}, "ground_state": {"method": "r²SCAN", "program": "our DFT code", "energy_above_hull_meV_per_atom": 62, "magnetic_order": "ferromagnetic"}, "notes_on_the_results": {"notes": ["Within 1.5 eV of the Fermi level the density of states, per eV and atom and averaged over about 0.1 eV, is highest (1.67) at −1.00 eV. Within 1.5 eV of the Fermi level it is lowest (0.49) at +0.65 eV."]}, "run_times": {"this_property": ["Our DFT code, r²SCAN single point with density of states (4 atoms, 768 k-points, 4,725-point k-mesh for the density of states, spin-polarised): 86 s on 4 vCPUs (Intel Xeon)."]}}